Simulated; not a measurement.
{"formula": "Na2Ta4O11", "space_group": "R-3c", "property": "point defect", "of": {"defect": "C on O's site", "site": ["O", "18e", 0.752, 0, 0.25]}, "method": {"name": "r²SCAN supercell at one k-point, searched from several starting structures in PBEsol, relaxed in VASP, given its energies by single points in our DFT code, corrected for its size, and set against HSE06's band edges", "program": "VASP 6.6.1 for the supercells' structures, with our DFT code for their energies, our DFT code for the band edges and the permittivity, and pydefect 0.10.1 for the correction", "known_error": "Twenty-four acceptors' levels were 0.26 eV from measured ones on average, and mostly too deep; formation energies were 0.5 eV off for Schottky and Frenkel pairs, nearly all in halides, and a like calculation of neutral oxygen vacancies was 0.8 eV off. All those tests but the oxygen vacancies' had VASP's energies for the supercells, and not our DFT code's. The cells weren't relaxed again in our DFT code, which would usually change the energies only slightly. A capture's relaxation and emission peak are more sensitive to that."}, "notes": ["No charge more positive than +4 was calculated, though it may reach one, so a level may be missing, and the formation energy too high. Only the nearest neighbours are listed, so longer bonds may be left out. In such a compound of Ta, HSE06's gap may be too wide as well as too narrow, and the levels' depths err with it. The edges' error also passes into the formation energies of charged states, and of those with a shallow or localised carrier.", "The remaining notes are on the crystal's structure and ground state.", "In a wide-gap oxide of Ti, V, Nb, Ta, Mo or W, the gap in r²SCAN is typically 0 to 15% below the measured edge of absorption, by our tests.", "With spin–orbit coupling a gap in r²SCAN is usually too narrow, so it needn't be nearer the real one than the gap without."], "caution": "Some of these results are doubtful; see the notes after them.", "values": {"host_band_gap_eV": 5.01, "stable_charges": null, "transition_levels": [{"charges": "+4/+2", "above_valence_band_eV": 2.73, "below_conduction_band_eV": 2.28}, {"charges": "+2/+1", "above_valence_band_eV": 2.94, "below_conduction_band_eV": 2.07}, {"charges": "+1/0", "above_valence_band_eV": null, "below_conduction_band_eV": null}, {"charges": "0/-2", "above_valence_band_eV": null, "below_conduction_band_eV": null}], "formation_energy_with_fermi_level_at_valence_band_top_eV": {"+4": -8.01, "+3": -5.02, "+2": -2.55, "+1": 0.39, "0": null, "-1": 7.47, "-2": 10.62}, "formation_energy_with_fermi_level_in_mid_gap_eV": null, "growth_for_these_energies": {"favours_the_defect": "most", "chemical_potentials_from_elements_at_0_K_eV": {"C": 0.0, "O": -3.83}, "in_equilibrium_with": ["elemental C", "solid NaTaO₃ from the Materials Project", "solid TaC from the Materials Project"]}, "unpaired_electrons": {"+4": 0, "+2": 0, "+1": 1, "0": 0, "-2": 0}, "capture_of_a_carrier": {"charge_before": 3, "captures": "electron", "zero_phonon_line_eV": 2.54, "relaxation_energy_eV": 1.74, "mean_phonon_energy_meV": null, "huang_rhys_factor": null, "classical_barrier_to_nonradiative_capture_eV": null, "emission_peak_if_radiative_eV": null, "emission_width_at_300_K_eV": null}}, "structure": {"cell": {"a": 6.212, "c": 36.685}, "sites": [["Na", "12c", 0, 0, 0.1655], ["Ta", "6b", 0, 0, 0], ["Ta", "18e", 0.3633, 0, 0.25], ["O", "12c", 0, 0, 0.0939], ["O", "18e", 0.752, 0, 0.25], ["O", "36f", 0.0319, 0.2775, 0.5307]], "relaxed_in": "r²SCAN", "starting_structure": "a measured one from the Crystallography Open Database"}, "ground_state": {"method": "r²SCAN", "program": "our DFT code", "energy_above_hull_meV_per_atom": 0, "magnetic_order": "none"}, "notes_on_the_results": {"notes": ["Charges from +4 to −2 were calculated, in a supercell of 102 atoms whose images lie 10.8 Å apart. There, at one mean-value k-point, away from Γ, VASP relaxed 23 defect structures with PBEsol, and then, with r²SCAN, the best at each charge that the defect held. A relaxation stops, often at its first step in the second functional, once it is predicted to gain under 4 meV more in the first or 8 meV in the second, and that gain is counted. One that runs out of steps may have up to 50 meV left. The size correction (after Kumagai and Oba) uses a static permittivity of 43 to 75 by axis. Of three sites it is on the one that is lowest at a charge of −2, by 0.19 and 0.42 eV in PBEsol. Its other charges were started only there, and on another site its levels may differ.", "Aligned by the mean electrostatic potential, HSE06's valence-band top lies 0.71 eV below r²SCAN's, and its conduction-band bottom 0.31 eV above r²SCAN's, whose gap is 3.99 eV with the supercell's settings. These values leave out spin–orbit coupling, which narrows the ground state's gap by 0.13 eV. Unless it is said below, a deep level stays put while those edges move, so its depth changes by that edge's shift.", "The formation energies and levels are from single points in our DFT code with r²SCAN, at the same k-point, on the structures that VASP relaxed: the perfect cell's and the defect's at charges of +4, +3, +2, +1, 0, −1 and −2. The elements' energies are our DFT code's too, as the chemical potentials are. The structures, the spins, the orbitals that decide which states count and the relaxation that follows a capture are VASP's. So are r²SCAN's own gap and band edges above, and the energy by which the perfect crystal traps a carrier, which therefore compares only roughly with the energies here.", "The level (+4/+2) takes more than one electron at once (negative U), and there the charge +3 lies 0.26 eV higher.", "At a charge of −2, it has 3 Ta at 1.96 to 2.22 Å and 2 O at 2.47 Å, where O had 3 Ta at 2.00 to 2.41 Å and 2 O at 2.41 Å. At a charge of +1, with one unpaired electron and 48% of the atoms' spin on one C, it has 1 O at 1.36 Å and 2 Ta at 2.09 Å, where O had 3 Ta at 2.00 to 2.41 Å and 2 O at 2.41 Å (of which 1 Ta is now 3.23 Å away and 2 O are now 2.87 to 2.90 Å away), and lies 0.8 Å off the site. At a charge of +2, it has 1 O at 1.27 Å and 1 Ta at 2.13 Å, where O had 3 Ta at 2.00 to 2.41 Å and 2 O at 2.41 Å (of which 2 Ta are now 2.22 to 3.22 Å away and 2 O are now 2.88 Å away), and lies 0.7 Å off the site, and one O atom has moved 0.8 Å towards the defect's site. At a charge of +4, it has 4 O at 1.31 to 2.58 Å, where O had 3 Ta at 2.00 to 2.41 Å and 2 O at 2.41 Å (of which 3 Ta are now 2.64 to 2.71 Å away), and lies 1.4 Å off the site.", "At a charge of 0 it or the atoms near it can rearrange, but the best such structure that was found misses being stable by 0.76 eV where it comes nearest: it has 1 O at 1.43 Å and 3 Ta at 1.99 to 2.19 Å, where O had 3 Ta at 2.00 to 2.41 Å and 2 O at 2.41 Å (of which 1 O is now 2.63 Å away), and lies 0.5 Å off the site.", "At a charge of +3 the defect can capture an electron from the conduction-band bottom, which frees 2.54 eV. The atoms then rearrange, by 11.6 amu^½ Å in mass-weighted distance, and give 1.74 eV to phonons, so the emission peaks at 0.80 eV. Of that relaxation, 0.30 eV is the correction for the cell's size, mostly for the ions' polarisation beyond it. The motion and its forces are only those within the cell. An atom moves by 1.5 Å or more, so that distance is too long if a like site lies nearer. By the forces that set off that motion, the phonons' mean energy is 50 meV, and so the Huang–Rhys factor is 35. That makes the band 0.69 eV wide at half its height in the cold, and 0.80 eV at 300 K. The two states' parabolas cross 0.09 eV up, which is the classical barrier to capture without light. Any error in HSE06's gap passes into these energies. This capture is at the level (+3/+2), 2.47 eV above the valence-band top and 2.54 eV below the conduction-band bottom. That isn't among the levels above, since the state at a charge of +3 misses being stable by 0.26 eV where it comes nearest. In that state, with one unpaired electron and 64% of the atoms' spin on one C and one Ta, it has 4 O at 1.39 to 2.60 Å, where O had 3 Ta at 2.00 to 2.41 Å and 2 O at 2.41 Å (of which 3 Ta are now 2.42 to 2.74 Å away), and lies 1.3 Å off the site. One pair of parabolas doesn't describe so long a move, so the phonons' energy, the Huang–Rhys factor and the barrier can't be trusted. By these energies so much of what the capture frees goes to phonons that it would hardly give light, so its peak and width are only for information. The electron is taken from its band's edge, though by this method it first traps itself in this crystal, by perhaps 0.21 eV, which would lower the zero-phonon line by as much. In our tests in GaN, this method's emission peaks were 0.15 to 0.9 eV too low.", "The closed shell at a charge of 0 came out unstable beside a stable open one, from whose structure it wasn't started. So a lower form or spin of it may have been missed, and its energy and levels aren't settled. That charge may be the lowest in mid-gap, so the energy there isn't settled.", "These numbers aren't settled, and are only for information. The charges that came out stable are +4, +2, +1 and −2. With the Fermi level at the valence-band top, the formation energy came out at 4.57 eV at a charge of 0. Counted from the valence-band top, the runs put the level (+1/−2) at 3.41 eV. In mid-gap the formation energy came out at 2.01 eV.", "O₂ is taken as no richer than at 1000 K and 1 bar, and all else is at 0 K. With the Fermi level less than 2.00 eV above the valence-band top its energy is below zero, so it would form until it had pushed the Fermi level back.", "The remaining notes are on the crystal's structure and ground state.", "The ground state's band edges weren't searched for again with spin–orbit coupling, so its gap with that may be too wide."]}, "run_times": {"this_property": ["Our DFT code, r²SCAN single point (34 atoms, 32 k-points): 26 s on 4 vCPUs (Intel Xeon).", "Our DFT code, HSE06 single point (34 atoms, 16 k-points): 34 s on 16 vCPUs (AMD EPYC).", "Our DFT code, r²SCAN single point with band energies (34 atoms, 50 k-points, bands at 4 k-points): 13 s on 4 vCPUs (AMD EPYC).", "Our DFT code, r²SCAN DFPT Γ-point phonons, permittivity and Born charges with their ground state (34 atoms, 32 k-points, further k-points of its own for the field's response): 93 s on 16 vCPUs (AMD EPYC).", "pydefect, finite-size charge corrections, 28 runs: 2 to 4 s each on 4 vCPUs, summing to 61 s.", "Our DFT code, r²SCAN single point, 8 runs (102 atoms, 1 k-point): from 36 s to 4.6 min (spin-polarised, charged cell) on 4 vCPUs (Intel Xeon), summing to 18 min.", "Its runs, timed or not, include those on the perfect crystal, and any on an element, but not those behind its hull of competing phases."]}}